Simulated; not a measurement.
{"formula": "C10H8O6Zn", "space_group": "C2/c", "property": "infrared spectrum", "method": {"name": "r²SCAN+rVV10, from the harmonic vibrations at Γ and the Born charges, with the response to a field in r²SCAN", "program": "dft", "known_error": "In our tests of r²SCAN on 200 measured infrared and Raman lines of 41 crystals, half of the frequencies were within 1.6% and nine in ten within 7%, soft ones worst, but no intensity was compared with a measurement."}, "notes": ["By symmetry, the optical modes are 37Ag + 38Bg, seen in Raman spectra alone; and 36Au + 36Bu, seen in infrared spectra alone.", "Only a few kinds of bond are examined in naming a mode's motion, so it may also stretch others.", "The lines are at their harmonic, transverse frequencies. Stability away from Γ wasn't calculated. Intensities are areas, averaged over directions and for a mole of the formula as it's written. A relative one has the largest as 100, and is null where symmetry forbids the line. Brackets give the direction of the field that is absorbed. Only the main shares of the kinetic energy are given.", "Harmonic stretches of bonds to H lie several per cent above the real ones.", "The remaining notes are on the crystal's structure and ground state.", "The gap in r²SCAN+rVV10 is typically 20 to 30% too narrow, by our tests."], "caution": "Some of these results are doubtful; see the notes after them.", "structure": {"cell": {"a": 16.44, "b": 8.464, "c": 7.261, "beta": 97.66}, "sites": [["Zn", "4e", 0, 0.0859, 0.25], ["H", "8f", 0.0524, 0.3965, 0.018], ["H", "8f", 0.1393, 0.5078, 0.122], ["H", "8f", 0.1533, 0.3256, 0.0046], ["H", "8f", 0.24, 0.0989, 0.7852], ["C", "8f", 0.0965, 0.128, 0.5945], ["C", "8f", 0.1145, 0.3898, 0.0905], ["C", "8f", 0.1741, 0.1936, 0.5405], ["C", "8f", 0.178, 0.2791, 0.3752], ["C", "8f", 0.2461, 0.1662, 0.6613], ["O", "8f", 0.0278, 0.1641, 0.5037], ["O", "8f", 0.1024, 0.0375, 0.7337], ["O", "8f", 0.1077, 0.3055, 0.2583]], "relaxed_in": "r²SCAN+rVV10", "starting_structure": "a measured one from the Crystallography Open Database"}, "values": {"infrared_active_lines": 72, "strongest_line_cm-1": 1569, "its_intensity_km_per_mol": 1804, "total_intensity_km_per_mol": 8092, "highest_polar_longitudinal_frequency_cm-1": 3208, "lines": [{"frequency_cm-1": 53, "symmetry": "Au (∥ b)", "relative_intensity": 0, "raman_active": false, "kinetic_energy": "C 53%, O 21%"}, {"frequency_cm-1": 57, "symmetry": "Ag", "relative_intensity": null, "raman_active": true, "kinetic_energy": "C 46%, O 31%", "motion": "turns C₁₀H₈O₆ groups"}, {"frequency_cm-1": 64, "symmetry": "Bu (⊥ b)", "relative_intensity": 0, "raman_active": false, "kinetic_energy": "C 54%, O 21%, H 19%", "motion": "bends C₁₀H₈O₆ groups"}, {"frequency_cm-1": 74, "symmetry": "Bg", "relative_intensity": null, "raman_active": true, "kinetic_energy": "C 59%, O 23%, H 18%", "motion": "turns C₁₀H₈O₆ groups"}, {"frequency_cm-1": 87, "symmetry": "Bg", "relative_intensity": null, "raman_active": true, "kinetic_energy": "O 64%, C 26%", "motion": "turns C₁₀H₈O₆ groups"}, {"frequency_cm-1": 89, "symmetry": "Ag", "relative_intensity": null, "raman_active": true, "kinetic_energy": "Zn 58%, O 19%, C 17%"}, {"frequency_cm-1": 96, "symmetry": "Au (∥ b)", "relative_intensity": 1, "raman_active": false, "kinetic_energy": "C 56%, O 20%", "motion": "bends C₁₀H₈O₆ groups"}, {"frequency_cm-1": 107, "symmetry": "Au (∥ b)", "relative_intensity": 1, "raman_active": false, "kinetic_energy": "C 45%, O 37%", "motion": "shifts C₁₀H₈O₆ groups"}, {"frequency_cm-1": 114, "symmetry": "Bu (⊥ b)", "relative_intensity": 1, "raman_active": false, "kinetic_energy": "O 40%, C 32%, Zn 22%"}, {"frequency_cm-1": 118, "symmetry": "Bu (⊥ b)", "relative_intensity": 0, "raman_active": false, "kinetic_energy": "C 64%, O 26%", "motion": "bends C₁₀H₈O₆ groups"}, {"frequency_cm-1": 119, "symmetry": "Bg", "relative_intensity": null, "raman_active": true, "kinetic_energy": "Zn 42%, O 27%, C 23%"}, {"frequency_cm-1": 126, "symmetry": "Ag", "relative_intensity": null, "raman_active": true, "kinetic_energy": "O 42%, C 42%", "motion": "turns C₁₀H₈O₆ groups"}, {"frequency_cm-1": 133, "symmetry": "Au (∥ b)", "relative_intensity": 0, "raman_active": false, "kinetic_energy": "C 39%, O 34%, Zn 18%"}, {"frequency_cm-1": 139, "symmetry": "Ag", "relative_intensity": null, "raman_active": true, "kinetic_energy": "O 44%, C 30%, Zn 19%"}, {"frequency_cm-1": 140, "symmetry": "Bu (⊥ b)", "relative_intensity": 2, "raman_active": false, "kinetic_energy": "O 48%, Zn 33%, C 17%"}, {"frequency_cm-1": 147, "symmetry": "Bg", "relative_intensity": null, "raman_active": true, "kinetic_energy": "Zn 46%, O 31%, C 19%"}, {"frequency_cm-1": 159, "symmetry": "Bg", "relative_intensity": null, "raman_active": true, "kinetic_energy": "Zn 37%, O 32%, C 24%"}, {"frequency_cm-1": 161, "symmetry": "Ag", "relative_intensity": null, "raman_active": true, "kinetic_energy": "O 61%, C 25%", "motion": "bends C₁₀H₈O₆ groups"}, {"frequency_cm-1": 165, "symmetry": "Bg", "relative_intensity": null, "raman_active": true, "kinetic_energy": "O 48%, C 30%, Zn 15%"}, {"frequency_cm-1": 167, "symmetry": "Bu (⊥ b)", "relative_intensity": 0, "raman_active": false, "kinetic_energy": "O 40%, C 28%, Zn 20%", "motion": "bends C₁₀H₈O₆ groups"}, {"frequency_cm-1": 172, "symmetry": "Au (∥ b)", "relative_intensity": 2, "raman_active": false, "kinetic_energy": "O 65%, C 25%", "motion": "bends C₁₀H₈O₆ groups"}, {"frequency_cm-1": 188, "symmetry": "Au (∥ b)", "relative_intensity": 0, "raman_active": false, "kinetic_energy": "O 48%, H 34%, C 18%", "motion": "bends C₁₀H₈O₆ groups"}, {"frequency_cm-1": 198, "symmetry": "Ag", "relative_intensity": null, "raman_active": true, "kinetic_energy": "C 45%, O 31%, H 21%", "motion": "bends C₁₀H₈O₆ groups"}, {"frequency_cm-1": 202, "symmetry": "Bu (⊥ b)", "relative_intensity": 0, "raman_active": false, "kinetic_energy": "O 59%, H 31%", "motion": "bends C₁₀H₈O₆ groups"}, {"frequency_cm-1": 216, "symmetry": "Bg", "relative_intensity": null, "raman_active": true, "kinetic_energy": "O 35%, C 28%, H 24%", "motion": "bends C₁₀H₈O₆ groups"}, {"frequency_cm-1": 229, "symmetry": "Au (∥ b)", "relative_intensity": 0, "raman_active": false, "kinetic_energy": "O 63%, C 28%", "motion": "bends C₁₀H₈O₆ groups"}, {"frequency_cm-1": 231, "symmetry": "Bg", "relative_intensity": null, "raman_active": true, "kinetic_energy": "C 44%, O 30%, H 21%", "motion": "bends C₁₀H₈O₆ groups"}, {"frequency_cm-1": 240, "symmetry": "Bu (⊥ b)", "relative_intensity": 0, "raman_active": false, "kinetic_energy": "O 44%, C 34%", "motion": "bends C₁₀H₈O₆ groups"}, {"frequency_cm-1": 251, "symmetry": "Ag", "relative_intensity": null, "raman_active": true, "kinetic_energy": "O 50%, C 38%", "motion": "bends C₁₀H₈O₆ groups"}, {"frequency_cm-1": 257, "symmetry": "Au (∥ b)", "relative_intensity": 0, "raman_active": false, "kinetic_energy": "C 58%, O 20%, H 19%", "motion": "bends C₁₀H₈O₆ groups"}, {"frequency_cm-1": 274, "symmetry": "Bu (⊥ b)", "relative_intensity": 4, "raman_active": false, "kinetic_energy": "C 31%, H 27%, O 23%", "motion": "bends C₁₀H₈O₆ groups"}, {"frequency_cm-1": 283, "symmetry": "Ag", "relative_intensity": null, "raman_active": true, "kinetic_energy": "H 68%, C 23%", "motion": "bends C₁₀H₈O₆ groups"}, {"frequency_cm-1": 286, "symmetry": "Au (∥ b)", "relative_intensity": 0, "raman_active": false, "kinetic_energy": "H 65%, O 22%", "motion": "bends C₁₀H₈O₆ groups"}, {"frequency_cm-1": 290, "symmetry": "Bu (⊥ b)", "relative_intensity": 3, "raman_active": false, "kinetic_energy": "H 50%, C 26%, O 20%", "motion": "bends C₁₀H₈O₆ groups"}, {"frequency_cm-1": 290, "symmetry": "Bg", "relative_intensity": null, "raman_active": true, "kinetic_energy": "H 66%, C 22%", "motion": "bends C₁₀H₈O₆ groups"}, {"frequency_cm-1": 316, "symmetry": "Ag", "relative_intensity": null, "raman_active": true, "kinetic_energy": "C 40%, O 38%, H 19%", "motion": "bends C₁₀H₈O₆ groups"}, {"frequency_cm-1": 331, "symmetry": "Bg", "relative_intensity": null, "raman_active": true, "kinetic_energy": "C 47%, O 38%", "motion": "bends C₁₀H₈O₆ groups"}, {"frequency_cm-1": 342, "symmetry": "Ag", "relative_intensity": null, "raman_active": true, "kinetic_energy": "O 66%, C 30%", "motion": "bends C₁₀H₈O₆ groups"}, {"frequency_cm-1": 345, "symmetry": "Au (∥ b)", "relative_intensity": 2, "raman_active": false, "kinetic_energy": "O 78%", "motion": "bends C₁₀H₈O₆ groups"}, {"frequency_cm-1": 353, "symmetry": "Bg", "relative_intensity": null, "raman_active": true, "kinetic_energy": "O 62%, C 32%", "motion": "bends C₁₀H₈O₆ groups"}, {"frequency_cm-1": 362, "symmetry": "Ag", "relative_intensity": null, "raman_active": true, "kinetic_energy": "O 57%, C 37%", "motion": "bends C₁₀H₈O₆ groups"}, {"frequency_cm-1": 389, "symmetry": "Bu (⊥ b)", "relative_intensity": 10, "raman_active": false, "kinetic_energy": "O 56%, Zn 30%", "motion": "bends C₁₀H₈O₆ groups"}, {"frequency_cm-1": 398, "symmetry": "Bg", "relative_intensity": null, "raman_active": true, "kinetic_energy": "O 47%, C 30%, Zn 19%", "motion": "bends C₁₀H₈O₆ groups"}, {"frequency_cm-1": 430, "symmetry": "Ag", "relative_intensity": null, "raman_active": true, "kinetic_energy": "C 64%, O 30%", "motion": "bends C₁₀H₈O₆ groups"}, {"frequency_cm-1": 436, "symmetry": "Au (∥ b)", "relative_intensity": 0, "raman_active": false, "kinetic_energy": "O 58%, C 38%", "motion": "bends C₁₀H₈O₆ groups"}, {"frequency_cm-1": 439, "symmetry": "Bg", "relative_intensity": null, "raman_active": true, "kinetic_energy": "C 56%, O 37%", "motion": "bends C₁₀H₈O₆ groups"}, {"frequency_cm-1": 443, "symmetry": "Bu (⊥ b)", "relative_intensity": 1, "raman_active": false, "kinetic_energy": "O 47%, C 45%", "motion": "bends C₁₀H₈O₆ groups"}, {"frequency_cm-1": 465, "symmetry": "Bu (⊥ b)", "relative_intensity": 1, "raman_active": false, "kinetic_energy": "O 48%, C 37%", "motion": "bends C₁₀H₈O₆ groups"}, {"frequency_cm-1": 467, "symmetry": "Au (∥ b)", "relative_intensity": 0, "raman_active": false, "kinetic_energy": "C 58%, O 23%, H 19%", "motion": "bends C₁₀H₈O₆ groups"}, {"frequency_cm-1": 469, "symmetry": "Bg", "relative_intensity": null, "raman_active": true, "kinetic_energy": "O 57%, C 33%", "motion": "bends C₁₀H₈O₆ groups"}, {"frequency_cm-1": 472, "symmetry": "Ag", "relative_intensity": null, "raman_active": true, "kinetic_energy": "O 63%, C 34%", "motion": "bends C₁₀H₈O₆ groups"}, {"frequency_cm-1": 475, "symmetry": "Bu (⊥ b)", "relative_intensity": 0, "raman_active": false, "kinetic_energy": "C 58%, O 25%, H 16%", "motion": "bends C₁₀H₈O₆ groups"}, {"frequency_cm-1": 480, "symmetry": "Au (∥ b)", "relative_intensity": 0, "raman_active": false, "kinetic_energy": "C 46%, O 39%", "motion": "bends C₁₀H₈O₆ groups"}, {"frequency_cm-1": 511, "symmetry": "Ag", "relative_intensity": null, "raman_active": true, "kinetic_energy": "O 64%, C 27%", "motion": "bends C₁₀H₈O₆ groups"}, {"frequency_cm-1": 515, "symmetry": "Bg", "relative_intensity": null, "raman_active": true, "kinetic_energy": "O 64%, C 26%", "motion": "bends C₁₀H₈O₆ groups"}, {"frequency_cm-1": 600, "symmetry": "Bu (⊥ b)", "relative_intensity": 2, "raman_active": false, "kinetic_energy": "C 55%, O 38%", "motion": "bends C₁₀H₈O₆ groups"}, {"frequency_cm-1": 608, "symmetry": "Au (∥ b)", "relative_intensity": 0, "raman_active": false, "kinetic_energy": "C 55%, O 40%", "motion": "bends C₁₀H₈O₆ groups"}, {"frequency_cm-1": 626, "symmetry": "Bu (⊥ b)", "relative_intensity": 0, "raman_active": false, "kinetic_energy": "C 71%, O 22%", "motion": "bends C₁₀H₈O₆ groups"}, {"frequency_cm-1": 628, "symmetry": "Au (∥ b)", "relative_intensity": 1, "raman_active": false, "kinetic_energy": "C 72%, O 22%", "motion": "bends C₁₀H₈O₆ groups"}, {"frequency_cm-1": 690, "symmetry": "Bg", "relative_intensity": null, "raman_active": true, "kinetic_energy": "C 64%, O 27%", "motion": "bends C₁₀H₈O₆ groups"}, {"frequency_cm-1": 691, "symmetry": "Ag", "relative_intensity": null, "raman_active": true, "kinetic_energy": "C 63%, O 26%", "motion": "bends C₁₀H₈O₆ groups"}, {"frequency_cm-1": 704, "symmetry": "Bg", "relative_intensity": null, "raman_active": true, "kinetic_energy": "C 82%", "motion": "bends C₁₀H₈O₆ groups"}, {"frequency_cm-1": 705, "symmetry": "Ag", "relative_intensity": null, "raman_active": true, "kinetic_energy": "C 83%", "motion": "bends C₁₀H₈O₆ groups"}, {"frequency_cm-1": 721, "symmetry": "Bg", "relative_intensity": null, "raman_active": true, "kinetic_energy": "C 76%", "motion": "bends C₁₀H₈O₆ groups"}, {"frequency_cm-1": 722, "symmetry": "Ag", "relative_intensity": null, "raman_active": true, "kinetic_energy": "C 77%", "motion": "bends C₁₀H₈O₆ groups"}, {"frequency_cm-1": 766, "symmetry": "Bu (⊥ b)", "relative_intensity": 15, "raman_active": false, "kinetic_energy": "O 49%, C 44%", "motion": "bends C₁₀H₈O₆ groups"}, {"frequency_cm-1": 769, "symmetry": "Au (∥ b)", "relative_intensity": 1, "raman_active": false, "kinetic_energy": "O 49%, C 44%", "motion": "bends C₁₀H₈O₆ groups"}, {"frequency_cm-1": 814, "symmetry": "Bg", "relative_intensity": null, "raman_active": true, "kinetic_energy": "C 67%, O 23%", "motion": "bends C₁₀H₈O₆ groups"}, {"frequency_cm-1": 814, "symmetry": "Ag", "relative_intensity": null, "raman_active": true, "kinetic_energy": "C 69%, O 16%, H 15%", "motion": "bends C₁₀H₈O₆ groups"}, {"frequency_cm-1": 818, "symmetry": "Bg", "relative_intensity": null, "raman_active": true, "kinetic_energy": "C 51%, O 42%", "motion": "bends C₁₀H₈O₆ groups"}, {"frequency_cm-1": 820, "symmetry": "Bu (⊥ b)", "relative_intensity": 3, "raman_active": false, "kinetic_energy": "C 83%", "motion": "bends C₁₀H₈O₆ groups"}, {"frequency_cm-1": 820, "symmetry": "Au (∥ b)", "relative_intensity": 3, "raman_active": false, "kinetic_energy": "C 82%", "motion": "bends C₁₀H₈O₆ groups"}, {"frequency_cm-1": 821, "symmetry": "Ag", "relative_intensity": null, "raman_active": true, "kinetic_energy": "O 51%, C 44%"}, {"frequency_cm-1": 876, "symmetry": "Bu (⊥ b)", "relative_intensity": 4, "raman_active": false, "kinetic_energy": "O 51%, C 39%"}, {"frequency_cm-1": 877, "symmetry": "Au (∥ b)", "relative_intensity": 0, "raman_active": false, "kinetic_energy": "O 52%, C 38%"}, {"frequency_cm-1": 900, "symmetry": "Ag", "relative_intensity": null, "raman_active": true, "kinetic_energy": "H 57%, C 42%", "motion": "bends C₁₀H₈O₆ groups"}, {"frequency_cm-1": 905, "symmetry": "Bg", "relative_intensity": null, "raman_active": true, "kinetic_energy": "H 60%, C 38%", "motion": "bends C₁₀H₈O₆ groups"}, {"frequency_cm-1": 915, "symmetry": "Au (∥ b)", "relative_intensity": 2, "raman_active": false, "kinetic_energy": "H 63%, C 35%", "motion": "bends C₁₀H₈O₆ groups"}, {"frequency_cm-1": 916, "symmetry": "Bu (⊥ b)", "relative_intensity": 0, "raman_active": false, "kinetic_energy": "H 63%, C 35%", "motion": "bends C₁₀H₈O₆ groups"}, {"frequency_cm-1": 1001, "symmetry": "Ag", "relative_intensity": null, "raman_active": true, "kinetic_energy": "C 58%, O 37%", "motion": "stretches C–O"}, {"frequency_cm-1": 1002, "symmetry": "Bg", "relative_intensity": null, "raman_active": true, "kinetic_energy": "C 59%, O 36%", "motion": "stretches C–O"}, {"frequency_cm-1": 1039, "symmetry": "Bu (⊥ b)", "relative_intensity": 14, "raman_active": false, "kinetic_energy": "C 50%, O 45%", "motion": "stretches C–O"}, {"frequency_cm-1": 1039, "symmetry": "Au (∥ b)", "relative_intensity": 6, "raman_active": false, "kinetic_energy": "C 50%, O 45%", "motion": "stretches C–O"}, {"frequency_cm-1": 1090, "symmetry": "Ag", "relative_intensity": null, "raman_active": true, "kinetic_energy": "C 52%, O 44%"}, {"frequency_cm-1": 1091, "symmetry": "Bg", "relative_intensity": null, "raman_active": true, "kinetic_energy": "C 52%, O 44%"}, {"frequency_cm-1": 1151, "symmetry": "Au (∥ b)", "relative_intensity": 0, "raman_active": false, "kinetic_energy": "C 47%, H 40%"}, {"frequency_cm-1": 1152, "symmetry": "Bu (⊥ b)", "relative_intensity": 1, "raman_active": false, "kinetic_energy": "C 47%, H 42%"}, {"frequency_cm-1": 1166, "symmetry": "Au (∥ b)", "relative_intensity": 0, "raman_active": false, "kinetic_energy": "H 77%, C 18%", "motion": "bends C₁₀H₈O₆ groups"}, {"frequency_cm-1": 1166, "symmetry": "Bu (⊥ b)", "relative_intensity": 0, "raman_active": false, "kinetic_energy": "H 77%, C 18%", "motion": "bends C₁₀H₈O₆ groups"}, {"frequency_cm-1": 1168, "symmetry": "Ag", "relative_intensity": null, "raman_active": true, "kinetic_energy": "H 77%, C 18%", "motion": "bends C₁₀H₈O₆ groups"}, {"frequency_cm-1": 1168, "symmetry": "Bg", "relative_intensity": null, "raman_active": true, "kinetic_energy": "H 77%, C 18%", "motion": "bends C₁₀H₈O₆ groups"}, {"frequency_cm-1": 1203, "symmetry": "Bu (⊥ b)", "relative_intensity": 3, "raman_active": false, "kinetic_energy": "H 67%, C 27%", "motion": "bends C₁₀H₈O₆ groups"}, {"frequency_cm-1": 1205, "symmetry": "Au (∥ b)", "relative_intensity": 0, "raman_active": false, "kinetic_energy": "H 68%, C 27%", "motion": "bends C₁₀H₈O₆ groups"}, {"frequency_cm-1": 1206, "symmetry": "Ag", "relative_intensity": null, "raman_active": true, "kinetic_energy": "H 64%, C 30%", "motion": "bends C₁₀H₈O₆ groups"}, {"frequency_cm-1": 1206, "symmetry": "Bg", "relative_intensity": null, "raman_active": true, "kinetic_energy": "H 66%, C 28%", "motion": "bends C₁₀H₈O₆ groups"}, {"frequency_cm-1": 1223, "symmetry": "Au (∥ b)", "relative_intensity": 6, "raman_active": false, "kinetic_energy": "C 56%, H 23%, O 21%"}, {"frequency_cm-1": 1223, "symmetry": "Bu (⊥ b)", "relative_intensity": 30, "raman_active": false, "kinetic_energy": "C 56%, H 23%, O 21%"}, {"frequency_cm-1": 1273, "symmetry": "Bg", "relative_intensity": null, "raman_active": true, "kinetic_energy": "H 61%, C 31%", "motion": "bends C₁₀H₈O₆ groups"}, {"frequency_cm-1": 1273, "symmetry": "Ag", "relative_intensity": null, "raman_active": true, "kinetic_energy": "H 57%, C 34%", "motion": "bends C₁₀H₈O₆ groups"}, {"frequency_cm-1": 1291, "symmetry": "Ag", "relative_intensity": null, "raman_active": true, "kinetic_energy": "C 54%, H 31%, O 15%"}, {"frequency_cm-1": 1291, "symmetry": "Bg", "relative_intensity": null, "raman_active": true, "kinetic_energy": "C 58%, H 24%, O 17%"}, {"frequency_cm-1": 1338, "symmetry": "Au (∥ b)", "relative_intensity": 13, "raman_active": false, "kinetic_energy": "C 77%, O 21%"}, {"frequency_cm-1": 1340, "symmetry": "Bu (⊥ b)", "relative_intensity": 52, "raman_active": false, "kinetic_energy": "C 75%, O 23%"}, {"frequency_cm-1": 1384, "symmetry": "Au (∥ b)", "relative_intensity": 0, "raman_active": false, "kinetic_energy": "C 87%", "motion": "stretches C–C"}, {"frequency_cm-1": 1385, "symmetry": "Bu (⊥ b)", "relative_intensity": 2, "raman_active": false, "kinetic_energy": "C 88%", "motion": "stretches C–C antisymmetrically"}, {"frequency_cm-1": 1417, "symmetry": "Bu (⊥ b)", "relative_intensity": 82, "raman_active": false, "kinetic_energy": "C 72%, H 16%"}, {"frequency_cm-1": 1420, "symmetry": "Bg", "relative_intensity": null, "raman_active": true, "kinetic_energy": "C 66%, O 33%", "motion": "stretches C–O symmetrically"}, {"frequency_cm-1": 1421, "symmetry": "Au (∥ b)", "relative_intensity": 9, "raman_active": false, "kinetic_energy": "C 77%"}, {"frequency_cm-1": 1428, "symmetry": "Ag", "relative_intensity": null, "raman_active": true, "kinetic_energy": "C 64%, O 33%", "motion": "stretches C–O symmetrically"}, {"frequency_cm-1": 1462, "symmetry": "Bu (⊥ b)", "relative_intensity": 6, "raman_active": false, "kinetic_energy": "H 74%, C 25%", "motion": "bends C₁₀H₈O₆ groups"}, {"frequency_cm-1": 1462, "symmetry": "Bg", "relative_intensity": null, "raman_active": true, "kinetic_energy": "H 84%", "motion": "bends C₁₀H₈O₆ groups"}, {"frequency_cm-1": 1463, "symmetry": "Ag", "relative_intensity": null, "raman_active": true, "kinetic_energy": "H 81%, C 15%", "motion": "bends C₁₀H₈O₆ groups"}, {"frequency_cm-1": 1465, "symmetry": "Au (∥ b)", "relative_intensity": 0, "raman_active": false, "kinetic_energy": "H 74%, C 25%", "motion": "bends C₁₀H₈O₆ groups"}, {"frequency_cm-1": 1473, "symmetry": "Bu (⊥ b)", "relative_intensity": 2, "raman_active": false, "kinetic_energy": "H 91%", "motion": "bends C₁₀H₈O₆ groups"}, {"frequency_cm-1": 1473, "symmetry": "Au (∥ b)", "relative_intensity": 4, "raman_active": false, "kinetic_energy": "H 91%", "motion": "bends C₁₀H₈O₆ groups"}, {"frequency_cm-1": 1475, "symmetry": "Bg", "relative_intensity": null, "raman_active": true, "kinetic_energy": "H 95%", "motion": "bends C₁₀H₈O₆ groups"}, {"frequency_cm-1": 1477, "symmetry": "Ag", "relative_intensity": null, "raman_active": true, "kinetic_energy": "H 95%", "motion": "bends C₁₀H₈O₆ groups"}, {"frequency_cm-1": 1485, "symmetry": "Au (∥ b)", "relative_intensity": 1, "raman_active": false, "kinetic_energy": "H 88%", "motion": "bends C₁₀H₈O₆ groups"}, {"frequency_cm-1": 1490, "symmetry": "Bg", "relative_intensity": null, "raman_active": true, "kinetic_energy": "H 96%", "motion": "bends C₁₀H₈O₆ groups"}, {"frequency_cm-1": 1492, "symmetry": "Bu (⊥ b)", "relative_intensity": 11, "raman_active": false, "kinetic_energy": "H 83%", "motion": "bends C₁₀H₈O₆ groups"}, {"frequency_cm-1": 1493, "symmetry": "Ag", "relative_intensity": null, "raman_active": true, "kinetic_energy": "H 95%", "motion": "bends C₁₀H₈O₆ groups"}, {"frequency_cm-1": 1507, "symmetry": "Bu (⊥ b)", "relative_intensity": 6, "raman_active": false, "kinetic_energy": "C 60%, H 38%"}, {"frequency_cm-1": 1509, "symmetry": "Au (∥ b)", "relative_intensity": 0, "raman_active": false, "kinetic_energy": "C 58%, H 39%"}, {"frequency_cm-1": 1527, "symmetry": "Ag", "relative_intensity": null, "raman_active": true, "kinetic_energy": "C 74%, O 25%", "motion": "stretches C–O antisymmetrically"}, {"frequency_cm-1": 1554, "symmetry": "Bg", "relative_intensity": null, "raman_active": true, "kinetic_energy": "C 78%, O 21%", "motion": "stretches C–O antisymmetrically"}, {"frequency_cm-1": 1569, "symmetry": "Bu (⊥ b)", "relative_intensity": 100, "raman_active": false, "kinetic_energy": "C 72%, O 25%", "motion": "stretches C–O antisymmetrically"}, {"frequency_cm-1": 1593, "symmetry": "Ag", "relative_intensity": null, "raman_active": true, "kinetic_energy": "C 95%", "motion": "stretches C–C antisymmetrically"}, {"frequency_cm-1": 1599, "symmetry": "Bg", "relative_intensity": null, "raman_active": true, "kinetic_energy": "C 91%", "motion": "stretches C–C antisymmetrically"}, {"frequency_cm-1": 1610, "symmetry": "Au (∥ b)", "relative_intensity": 19, "raman_active": false, "kinetic_energy": "C 72%, O 26%", "motion": "stretches C–O antisymmetrically"}, {"frequency_cm-1": 1642, "symmetry": "Ag", "relative_intensity": null, "raman_active": true, "kinetic_energy": "C 92%", "motion": "stretches C–C antisymmetrically"}, {"frequency_cm-1": 1643, "symmetry": "Bg", "relative_intensity": null, "raman_active": true, "kinetic_energy": "C 91%", "motion": "stretches C–C antisymmetrically"}, {"frequency_cm-1": 3003, "symmetry": "Ag", "relative_intensity": null, "raman_active": true, "kinetic_energy": "H 97%", "motion": "stretches C–H"}, {"frequency_cm-1": 3003, "symmetry": "Bg", "relative_intensity": null, "raman_active": true, "kinetic_energy": "H 97%", "motion": "stretches C–H"}, {"frequency_cm-1": 3004, "symmetry": "Bu (⊥ b)", "relative_intensity": 4, "raman_active": false, "kinetic_energy": "H 97%", "motion": "stretches C–H"}, {"frequency_cm-1": 3004, "symmetry": "Au (∥ b)", "relative_intensity": 1, "raman_active": false, "kinetic_energy": "H 97%", "motion": "stretches C–H"}, {"frequency_cm-1": 3086, "symmetry": "Ag", "relative_intensity": null, "raman_active": true, "kinetic_energy": "H 91%", "motion": "stretches C–H antisymmetrically"}, {"frequency_cm-1": 3086, "symmetry": "Bg", "relative_intensity": null, "raman_active": true, "kinetic_energy": "H 91%", "motion": "stretches C–H antisymmetrically"}, {"frequency_cm-1": 3086, "symmetry": "Bu (⊥ b)", "relative_intensity": 0, "raman_active": false, "kinetic_energy": "H 91%", "motion": "stretches C–H antisymmetrically"}, {"frequency_cm-1": 3087, "symmetry": "Au (∥ b)", "relative_intensity": 2, "raman_active": false, "kinetic_energy": "H 91%", "motion": "stretches C–H antisymmetrically"}, {"frequency_cm-1": 3169, "symmetry": "Au (∥ b)", "relative_intensity": 0, "raman_active": false, "kinetic_energy": "H 91%", "motion": "stretches C–H antisymmetrically"}, {"frequency_cm-1": 3170, "symmetry": "Bu (⊥ b)", "relative_intensity": 0, "raman_active": false, "kinetic_energy": "H 91%", "motion": "stretches C–H antisymmetrically"}, {"frequency_cm-1": 3170, "symmetry": "Ag", "relative_intensity": null, "raman_active": true, "kinetic_energy": "H 91%", "motion": "stretches C–H antisymmetrically"}, {"frequency_cm-1": 3170, "symmetry": "Bg", "relative_intensity": null, "raman_active": true, "kinetic_energy": "H 91%", "motion": "stretches C–H antisymmetrically"}, {"frequency_cm-1": 3207, "symmetry": "Bu (⊥ b)", "relative_intensity": 0, "raman_active": false, "kinetic_energy": "H 92%", "motion": "stretches C–H"}, {"frequency_cm-1": 3208, "symmetry": "Au (∥ b)", "relative_intensity": 0, "raman_active": false, "kinetic_energy": "H 92%", "motion": "stretches C–H"}, {"frequency_cm-1": 3209, "symmetry": "Ag", "relative_intensity": null, "raman_active": true, "kinetic_energy": "H 92%", "motion": "stretches C–H"}, {"frequency_cm-1": 3209, "symmetry": "Bg", "relative_intensity": null, "raman_active": true, "kinetic_energy": "H 92%", "motion": "stretches C–H"}]}, "ground_state": {"method": "r²SCAN+rVV10", "program": "dft", "energy_above_hull_meV_per_atom": 234, "magnetic_order": "none"}, "notes_on_the_results": {"notes": ["The second strongest line, at 1417 cm⁻¹, is 82% as strong as the strongest, so a small error could make them change places.", "The Born charges, as means over directions and each element's atoms, are 2.40 for Zn, 0.04 for H, 0.57 for C and −1.40 for O. A line's dipole needn't follow from the mean Born charges, since their principal values run from −1.06 to 3.32 for C and from −2.70 to −0.36 for O.", "The lowest vibration at Γ, at 53 cm⁻¹, is too near zero to tell whether the crystal would distort."]}, "run_times": {"this_property": ["r²SCAN+rVV10 finite-difference Γ-point phonons with their ground state (50 atoms, 32 k-points): 11 min on 16 vCPUs (Intel Xeon).", "r²SCAN DFPT permittivity and Born charges with their ground state (50 atoms, 32 k-points, further k-points of its own for the field's response): 46 s on 16 vCPUs (Intel Xeon).", "Together these used 3.2 vCPU-hours."]}}